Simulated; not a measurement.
{"formula": "Na2TlCrCl8", "space_group": "P2/m", "property": "band gap", "method": {"name": "HSE06, without phonons or spin–orbit coupling, but for the values that name the coupling", "program": "dft", "known_error": "In our tests on 44 magnetic insulators of 3d metals, HSE06 missed the measured gap, mostly an edge of absorption, by 0.7 eV on average, and was usually too wide."}, "notes": ["The least direct gap is taken within one spin.", "That is with the moments along c, and is only an estimate, since a magnet's band edges may be other states in the two methods.", "Coordinates of k are in the reciprocal axes of the conventional cell.", "The remaining notes are on the crystal's structure and ground state.", "r²SCAN+U+rVV10 can choose the wrong magnetic order, or give one to a crystal that really has none."], "caution": "The crystal's structure or ground state is in some doubt; see the notes after the results.", "structure": {"cell": {"a": 5.998, "b": 7.676, "c": 6.262, "beta": 93.29}, "sites": [["Na", "2i", 0, 0.2649, 0], ["Tl", "1g", 0.5, 0, 0.5], ["Cr", "1h", 0.5, 0.5, 0.5], ["Cl", "2m", 0.2519, 0, 0.1667], ["Cl", "2n", 0.2741, 0.5, 0.186], ["Cl", "4o", 0.2748, 0.2762, 0.6429]], "relaxed_in": "r²SCAN+U+rVV10 (U = 1 eV on Cr)", "starting_structure": "a calculated one from the Alexandria database"}, "values": {"band_gap_eV": 2.43, "gap_type": "between opposite spins", "valence_top_at": "zone-boundary point k = (0, 0, 0.5)", "conduction_bottom_at": "Γ", "least_direct_gap_eV": 2.68, "least_direct_gap_at": "Γ", "band_gap_with_spin_orbit_eV": 2.44, "sizes_of_the_largest_moments_within_atomic_spheres_μB": {"Cr": 2.74}}, "ground_state": {"method": "r²SCAN+U+rVV10", "program": "dft", "energy_above_hull_meV_per_atom": 39, "band_gap_eV": 1.52, "band_gap_with_spin_orbit_eV": 1.54, "magnetic_order": "ferromagnetic", "kind_of_order_is_decided_in_this_method": false}, "notes_on_the_results": {"notes": ["The valence top is in the majority spin, and the conduction bottom in the other.", "The gap with spin–orbit coupling is HSE06's, plus the 0.01 eV that the coupling adds to the gap in r²SCAN+U+rVV10 on this structure.", "The remaining notes are on the crystal's structure and ground state.", "The magnetic order is undecided, since the lowest states are too close to rank with confidence.", "The gap depends on the order: in r²SCAN+U+rVV10 and on the same k-points, another state, with opposed spins and no net moment, has a gap that is 0.21 eV wider."]}, "run_times": {"this_property": ["HSE06 single point with band energies (12 atoms, 36 k-points, bands at 10 k-points, spin-polarised): 36 s on 16 vCPUs (Intel Xeon)."]}}